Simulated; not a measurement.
{"formula": "Y4GaBi", "space_group": "C2/c", "property": "plasma frequency and Fermi velocity", "method": {"name": "r²SCAN", "program": "The DFT code and BoltzTraP2 26.3.1", "known_error": "In our tests on 28 metals, its plasma frequencies missed the measured ones by 13% in the median and were mostly too high, most of all in the magnets Fe and FeSn, at 1.7 and 2.6 times the measured."}, "notes": ["BoltzTraP2 interpolated the bands from 3772 irreducible k-points. The sums over the Fermi surface are at 300 K, without spin–orbit coupling. The plasma frequency is Drude's, unscreened. All electrons are taken to have one mean free path λ, which isn't calculated. Correlations that make electrons heavier are left out.", "These are the figures of the magnetic order that is given, and can change much with that order.", "The remaining notes are on the crystal's structure and ground state.", "r²SCAN can give a metal moments that are too large, or that the real one lacks, and can choose the wrong order."], "values": {"plasma_frequency_eV": 1.76, "rms_fermi_velocity_1e5_m_per_s": 2.28, "resistivity_times_mean_free_path_1e-16_ohm_m2": 41.6, "lowest_plasma_frequency_eV": 1.3, "highest_plasma_frequency_eV": 2.15, "resistivity_times_mean_free_path_along_best_axis_1e-16_ohm_m2": 36.2, "resistivity_times_mean_free_path_along_worst_axis_1e-16_ohm_m2": 55.4, "spin_polarisation_of_current_percent": -1}, "structure": {"cell": {"a": 8.889, "b": 13.608, "c": 6.246, "beta": 114}, "sites": [["Y", "8f", 0.1062, 0.1801, 0.065], ["Y", "8f", 0.2101, 0.4182, 0.339], ["Ga", "4e", 0, 0.9998, 0.25], ["Bi", "4e", 0, 0.6184, 0.25]], "relaxed_in": "r²SCAN", "starting_structure": "a calculated one from the Alexandria database"}, "ground_state": {"method": "r²SCAN", "program": "dft", "energy_above_hull_meV_per_atom": 85, "magnetic_order": "ferromagnetic"}, "notes_on_the_results": {"notes": ["The plasma frequency is 2.15 eV at 4° from c, 1.73 at 4° from the normal to the bc plane and 1.30 along b, with a root mean square of 1.76.", "The resistivity times λ is 36.2 × 10⁻¹⁶ Ω m² along [10−1], 37.9 at 22° from [101] and 55.4 along b, with a harmonic mean of 41.6.", "The mean plasma frequency is 1.24 eV for the majority spin and 1.25 eV for the minority spin, which add in squares. In these sums the two spins have 0.45 and 0.21 states per eV and atom, with root-mean-square velocities of 1.93 and 2.90 × 10⁵ m/s. With one relaxation time, the current's spin polarisation is 1%, in favour of the minority spin."]}, "run_times": {"this_property": ["r²SCAN single point with band energies, 14 runs (12 atoms, 288 k-points, spin-polarised): from 57 s (bands at 320 k-points) to 96 s (bands at 462 k-points) on 16 vCPUs, summing to 18 min.", "BoltzTraP2, band interpolation and Boltzmann transport, 4 runs (12 atoms): from 3 s (15 bands, 186 irreducible k-points) to 11 s (15 bands, 1,433 irreducible k-points) on 4 vCPUs (Intel Xeon), summing to 22 s.", "BoltzTraP2, band interpolation and Boltzmann transport (12 atoms, 15 bands, 3,772 irreducible k-points): 39 s on 32 vCPUs (Intel Xeon).", "Together these used 5.2 vCPU-hours."]}}